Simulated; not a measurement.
{"defect": "Ti in place of Al", "place": "9.4 Å from the electrode's outer plane at interface 2, in the amorphous Al₂O₃", "stack": "amorphous Al₂O₃ between Mo(110) electrodes with 6.2 more O per nm²", "series": ["Ti in place of the oxide's cation, in a stack of amorphous Al₂O₃ between Mo(110) electrodes with 6.2 more O per nm², by its depth", "Impurities in place of the oxide's cation in the middle of the oxide, in a stack of amorphous Al₂O₃ between Mo(110) electrodes with 6.2 more O per nm², by the element", "Ti in place of the oxide's cation in the middle of the oxide, for amorphous Al₂O₃ between electrodes, by the electrode"], "model": "The clean cell has 259 atoms and an area of 112 Å², with sides of 10.3 and 10.9 Å. It repeats the electrode and the oxide with no vacuum, so it's a shorted capacitor with two interfaces, whose outer planes of metal are 19.3 Å apart. The electrode is 5 atomic planes of bcc Mo(110). It has r²SCAN's lattice. The oxide has 7 O atoms beyond its formula for each interface. So thin a glass lies partly in layers along the electrodes. The learned potential PET-MAD melted the oxide and cooled it over 19 ps to its bulk's density, with springs that kept the electrode whole and the layers from mixing. r²SCAN took one of 3 such stacks, in which less space charge was frozen than in the lowest, tried 14 local disturbances on it (none of the last round lowered it by over 0.06 eV), and relaxed its atoms and period. It is one model, and a real interface has many structures. A barrier comes from a straight line through the oxide's inner potentials, extended towards the metal, though in a glass they can bend. ", "method": "Plane-wave PAW DFT, with waves that fade out about a cutoff of 510 eV and end at 561, a shifted 2×2×1 k-mesh and 0.2 eV of Gaussian smearing, extrapolated to none. The meta-GGA r²SCAN and the screened hybrid HSE06 each relaxed all the atoms, and the meta-GGA LAK is a single point on r²SCAN's structures. Each functional's last run had a search for lower electronic states, and a free spin unless a note says otherwise. A hybrid gives the oxide the widest gap of these, and is the least suited to the metal. The learned potential PET-MAD relaxed 12 starts at this site. r²SCAN relaxed 3 of the resulting forms, and then the lowest with its ions moved as for a higher and a lower charge. HSE06 began from r²SCAN's lowest, from any near rival of another charge, and with those moves if a level lay near the Fermi level. Before r²SCAN's lowest form was chosen, another learned potential relaxed 64 distortions of the best so far, and r²SCAN relaxed 1 of the new forms that it gave. The lattice is the clean stack's. Every formation energy includes r²SCAN's step to a 4×4×1 mesh, which is +0.00 eV. The oxide's band edges are its bulk's in the same functional, lined up by the potential at its inner atoms. A glass's lie in the tails of its bands. The cell is neutral, so any charge on the defect comes from the electrodes, whose Fermi level sets it. Every value is for this cell's 8.9 × 10¹³ defects per cm², with no correction to a lone defect. Inside the oxide that density favours smaller charges, lowers a positive defect's levels and raises a negative one's. No value has vibrations or temperature.", "known_errors": "Against 10 measured barriers for electrons, in stacks with stoichiometric interfaces, HSE06 was 1.34 eV off on average (42% of their size), mostly too low. That failed our check, as it did no better between like cases than predicting no change. Against 8 measured barriers for electrons, in stacks with oxidised interfaces, HSE06 was 0.80 eV off on average (25% of their size), mostly too low. That failed our check, as it did no better between like cases than predicting no change. A defect's shift of the barrier had the measured sign in 9 of 9 cases in HSE06, as a median over sites, though 7 of those medians were under 0.1 eV. No formation energy or size of a shift was checked. Where this model's barriers differ from a real gate's, a defect inside the oxide can take another charge there, and its energy differs by about its charge times that. In r²SCAN, doubling the cell's area (at one k-point) lowered the formation energies of charged defects inside the oxide by 0.07 to 0.21 eV in HfO₂ (four cases, averaging 3.5% of their mean size) and by 0.4 to 0.5 eV in SiO₂ (three, 23%). It moved two in amorphous Al₂O₃ by −0.1 and +0.7 eV, the second of which had rebuilt the small cell's glass, and two at an interface by up to 0.06 eV. A harder search, from other random starts, agreed within 0.02 eV in 22 of 23 sampled cases, and lowered one O vacancy in a glass by 1.4 eV (23%). Both used only PET-MAD. Further starts from another learned potential lowered 5 of 50 cases by over 0.1 eV, by a median of 0.4 eV (19%) and up to 4.8, and the method says whether this case had those. No search annealed, so a lower form can still be missed, above all in a glass.", "notes": ["In LAK and r²SCAN a level near it lies at the Fermi level and is partly filled, so its charge there isn't a whole one, and depends on the smearing and on this density of defects."], "conventions": "A formation energy exchanges atoms with hcp Ti and fcc Al. A solid element has its r²SCAN structure and no spin, and a hybrid's energy for a metal is a doubtful zero. Edges and peaks count from the Fermi level, and the near atoms' places from the defect, with z rising through the oxide from interface 1 to 2. The barrier runs from the Fermi level to the oxide's conduction edge, and HSE06's is for its own relaxed stack. The bands' shift fades towards a far electrode because the two are shorted. A peak is one in the density of Kohn–Sham states on the oxide's atoms near the defect, between −5 and +2.8 eV, and isn't a charge transition level. An orbital of both spins that lay wholly on those atoms would count as two states. The defect's charge state counts from the clean site, and is inferred from the count of electrons, the spin and the electrode's gain of Bader electrons, where those agree. Other charge states are given if they were found within 0.7 eV in r²SCAN, or 0.35 in HSE06. The electrode's gain is a tenth to four fifths of the charge, since the oxide's polarisation offsets part of it, and its outer layer can take part.", "the_site_in_the_clean_stack_in_r²SCAN": [{"atom": "Al119", "bonds_angstrom": ["O 1.71", "O 1.77", "O 1.77", "O 1.79"], "bader_charge": 2.57}], "formation_energy_eV": {"HSE06": 0.66, "LAK": 1.12, "r²SCAN": 1.02}, "inferred_charge_state": {"HSE06": "0", "LAK": "not clear", "r²SCAN": "not clear"}, "electron_barrier_of_the_clean_interface_eV": {"HSE06": 1.6, "LAK": 1.44, "r²SCAN": 1.4}, "agreement_of_the_functionals": {"formation_energy": "the same sign in all, with a spread of 0.46 eV, or 49% of its mean size"}, "relaxed_structure": {"HSE06": {"bonds_angstrom": {"Ti260": {"O208": 1.79, "O137": 1.95, "O219": 1.95, "O82": 1.99, "O139": 2.42}}, "largest_move_of_a_host_atom_angstrom": {"within 5 Å": 0.25, "beyond": 0.1}, "near_atoms_angstrom": {"Ti260": [0.0, 0.0, 0.0], "O208": [0.87, 0.78, 1.36], "O137": [1.0, -1.67, -0.05], "O219": [-0.88, 0.91, -1.49], "O82": [-1.09, -1.17, 1.18], "O139": [1.78, 0.55, -1.55], "Al132": [2.43, -0.96, -0.78], "Al148": [0.14, -2.37, 1.46], "Al204": [0.36, 0.94, -2.85], "Al207": [-2.57, 1.16, -1.11], "O206": [-3.08, -0.24, -0.12], "Al228": [2.26, -0.19, 2.13], "Al186": [-2.7, -0.75, 1.72], "O151": [0.38, -0.97, -3.18], "O117": [3.3, -0.21, 0.61], "O154": [1.46, -1.78, 2.52], "O98": [-1.92, -2.15, -1.96]}}, "r²SCAN": {"bonds_angstrom": {"Ti260": {"O208": 1.78, "O137": 1.91, "O219": 1.93, "O82": 1.94, "O139": 2.42}}, "largest_move_of_a_host_atom_angstrom": {"within 5 Å": 0.22, "beyond": 0.1}}}, "other_minima_without_the_electronic_search": {"r²SCAN": [{"eV_higher": 0.19, "bonded_to": "five O", "spin_in_the_oxide_muB": 1.0}, {"eV_higher": 1.44, "bonded_to": "seven O", "spin_in_the_oxide_muB": 0.9}]}, "electrons": {"HSE06": {"oxide_edges_nearest_the_defect_in_the_clean_stack_eV": {"valence": -3.79, "conduction": 1.64}, "those_edges_as_the_layer_of_defects_shifts_them_eV": {"valence": -3.77, "conduction": 1.67}, "peaks_that_it_adds_in_that_gap": [{"eV": -0.93, "state": "filled", "states_on_the_near_atoms": 1.0, "mostly_on": ["Ti260"]}], "bader_electrons_gained_by_the_electrode": -0.01, "bader_charges": {"Ti260": 1.99, "O208": -1.49, "O137": -1.58, "O219": -1.62, "O82": -1.61, "O139": -1.7}, "their_changes_from_the_clean_stack": {"O208": 0.22, "O137": 0.14, "O219": 0.1, "O82": 0.11, "O139": 0.02}, "spin_on_the_near_atoms_muB": 0.98, "shift_of_the_oxide's_bands_eV_by_distance_from_that_interface": {"4 Å": 0.03, "6 Å": 0.03, "10 Å": 0.02, "13 Å": -0.01, "16 Å": -0.01}}, "LAK": {"oxide_edges_nearest_the_defect_in_the_clean_stack_eV": {"valence": -3.01, "conduction": 1.47}, "those_edges_as_the_layer_of_defects_shifts_them_eV": {"valence": -3.2, "conduction": 1.28}, "peaks_that_it_adds_in_that_gap": [{"eV": -0.06, "state": "at the Fermi level", "states_on_the_near_atoms": 1.0, "mostly_on": ["Ti260"]}, {"eV": 1.18, "state": "empty", "states_on_the_near_atoms": 1.0, "mostly_on": ["Ti260"]}], "bader_electrons_gained_by_the_electrode": 0.16, "bader_charges": {"Ti260": 2.09, "O208": -1.45, "O137": -1.55, "O219": -1.6, "O82": -1.58, "O139": -1.71}, "their_changes_from_the_clean_stack": {"O208": 0.28, "O137": 0.18, "O219": 0.14, "O82": 0.15, "O139": 0.02}, "spin_on_the_near_atoms_muB": 0.65, "shift_of_the_oxide's_bands_eV_by_distance_from_that_interface": {"4 Å": -0.08, "6 Å": -0.15, "10 Å": -0.19, "13 Å": -0.17, "16 Å": -0.07}}, "r²SCAN": {"oxide_edges_nearest_the_defect_in_the_clean_stack_eV": {"valence": -2.95, "conduction": 1.43}, "those_edges_as_the_layer_of_defects_shifts_them_eV": {"valence": -3.15, "conduction": 1.23}, "peaks_that_it_adds_in_that_gap": [{"eV": -0.06, "state": "at the Fermi level", "states_on_the_near_atoms": 1.0, "mostly_on": ["Ti260"]}, {"eV": 1.08, "state": "empty", "states_on_the_near_atoms": 1.0, "mostly_on": ["Ti260"]}], "bader_electrons_gained_by_the_electrode": 0.16, "bader_charges": {"Ti260": 2.06, "O208": -1.43, "O137": -1.53, "O219": -1.59, "O82": -1.57, "O139": -1.7}, "their_changes_from_the_clean_stack": {"O208": 0.29, "O137": 0.19, "O219": 0.14, "O82": 0.16, "O139": 0.03}, "spin_on_the_near_atoms_muB": 0.64, "shift_of_the_oxide's_bands_eV_by_distance_from_that_interface": {"4 Å": -0.08, "6 Å": -0.16, "10 Å": -0.2, "13 Å": -0.18, "16 Å": -0.07}}}, "run_times": ["search of the defect's forms with the learned potential PET-MAD (259 atoms): 197 s on 16 vCPUs (AMD EPYC).", "relaxation with r²SCAN, 7 runs (259 atoms): 69 to 5,214 s each on 16 vCPUs (AMD EPYC, AMD EPYC 9755, Intel Xeon, Intel Xeon 6975P-C, Intel Xeon Platinum 8488C).", "single point with r²SCAN, 3 runs (259 atoms): 315 to 1,588 s each on 16 vCPUs (AMD EPYC, Intel Xeon).", "relaxations with a learned potential, and not DFT (259 atoms): 13 s on one shared H100.", "single point with r²SCAN (259 atoms): 629 s on 32 vCPUs (AMD EPYC).", "single point with HSE06 (259 atoms): 155 s on one H200.", "relaxation with HSE06 (259 atoms): 38 s on one H100.", "single point with HSE06, 2 runs (259 atoms): 148 to 163 s each on one H100.", "relaxation with HSE06, 4 runs (259 atoms): 1,886 to 5,491 s each on 32 vCPUs (AMD EPYC).", "run in the DFT code that needed a larger machine (259 atoms): 2,111 s on 32 vCPUs (AMD EPYC).", "single point with LAK, 2 runs (259 atoms): 894 to 1,604 s each on 16 vCPUs (AMD EPYC)."]}